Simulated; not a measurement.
{"formula": "Ge2Br3Cl", "space_group": "C2/m", "property": "Bader charges", "method": {"name": "r²SCAN+rVV10, with Bader's analysis of the density", "program": "our DFT code", "known_error": "In our tests on over 100 crystals, our DFT code's and VASP's mean charges of an element differed by 0.01 e in the median, and by about 0.3 e at most, in perchlorates, where our DFT code's match a calculation with all the electrons."}, "notes": ["A Bader charge is not an oxidation state: in a salt it's usually smaller, and in an alloy it also counts how the atoms share the space.", "Our own script averages the atoms' charges, and gives any maximum of the density on a bond between two like atoms of a non-metal or metalloid to those atoms.", "The remaining notes are on the crystal's structure and ground state.", "The gap of a halide in r²SCAN+rVV10 is typically 25 to 35% too narrow, by our tests."], "values": {"mean_charges_e": {"Ge": 1.04, "Br": -0.49, "Cl": -0.59}, "mean_basin_volumes_Å3": {"Ge": 18.8, "Br": 36.1, "Cl": 29.1}}, "structure": {"cell": {"a": 17.485, "b": 3.942, "c": 12.639, "beta": 125.81}, "sites": [["Ge", "4i", 0.1114, 0, 0.3675], ["Ge", "4i", 0.3787, 0, 0.1041], ["Br", "4i", 0.0515, 0, 0.6811], ["Br", "4i", 0.1748, 0, 0.0725], ["Br", "4i", 0.3317, 0, 0.4565], ["Cl", "4i", 0.4651, 0, 0.8366]], "relaxed_in": "r²SCAN+rVV10", "starting_structure": "a calculated one from the Alexandria database"}, "ground_state": {"method": "r²SCAN+rVV10", "program": "our DFT code", "energy_above_hull_meV_per_atom": 26, "magnetic_order": "none"}, "run_times": {"this_property": ["Our DFT code, r²SCAN+rVV10 single point with Bader charges (12 atoms, 120 k-points): 15 s on 16 vCPUs (Intel Xeon)."]}}